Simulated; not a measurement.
{"formula": "SrZn2GaAl", "space_group": "I4mm", "property": "electric field gradients and quadrupole couplings", "method": {"name": "r²SCAN", "program": "dft", "known_error": "In our tests on 74 crystals, 83 quadrupole couplings of various elements lay typically 10% from the measured ones, and within 25% four times in five, though small ones can be far off."}, "notes": ["The gradients are for atoms at rest. Vzz is the tensor's principal value of largest size. A coupling is the size of eQVzz/h, for the isotope's tabulated quadrupole moment Q (Stone, IAEA, INDC(NDS)-0833, 2021)."], "caution": "Some of these results are doubtful; see the notes after them.", "structure": {"cell": {"a": 4.366, "c": 10.77}, "sites": [["Sr", "2a", 0, 0, 0], ["Zn", "4b", 0, 0.5, 0.2462], ["Ga", "2a", 0, 0, 0.6167], ["Al", "2a", 0, 0, 0.3763]], "relaxed_in": "r²SCAN", "starting_structure": "a calculated one from the Open Quantum Materials Database"}, "values": {"sites": {"Sr": {"Vzz_1e21_V_per_m2": 2.17, "asymmetry": 0.0, "isotope": "87Sr", "quadrupole_coupling_size_MHz": 16.0, "highest_NQR_line_MHz": 2.67}, "Zn": {"Vzz_1e21_V_per_m2": -2.15, "asymmetry": 0.12, "isotope": "67Zn", "quadrupole_coupling_size_MHz": 6.33, "highest_NQR_line_MHz": 1.9}, "Ga": {"Vzz_1e21_V_per_m2": 0.4, "asymmetry": 0.0, "isotope": "69Ga", "quadrupole_coupling_size_MHz": 1.66, "highest_NQR_line_MHz": 0.831}, "Al": {"Vzz_1e21_V_per_m2": 0.17, "asymmetry": 0.0, "Vzz_axis": "along c (towards a neighbouring Ga)", "isotope": "27Al", "quadrupole_coupling_size_MHz": 0.61, "highest_NQR_line_MHz": 0.183}}}, "ground_state": {"method": "r²SCAN", "program": "dft", "energy_above_hull_meV_per_atom": 42, "magnetic_order": "none"}, "notes_on_the_results": {"notes": ["At Al, a coarser mesh of k-points changes the gradient by 16%.", "By Löwdin's projections, Al's p orbital along the axis of Vzz holds 0.86 electrons, and the two across it 0.95 each on average. These counts move charge from anions to cations, so they compare only between sites with like neighbours, and to about 0.03 electron. In our tests an imbalance of under 0.2 electron followed the gradient poorly.", "At Sr, Zn and Ga, a coarser mesh of k-points may change the gradient by up to a quarter, or by 0.04 × 10²¹ V/m² where it is small."]}, "run_times": {"this_property": ["r²SCAN single point with electric field gradients, 2 runs (5 atoms): 27 s (1,944 k-points) and 59 s (4,000 k-points) on 4 vCPUs (Intel Xeon).", "r²SCAN single point (5 atoms, 864 k-points): 28 s on 4 vCPUs (Intel Xeon).", "Together these used 7.6 vCPU-minutes."]}}